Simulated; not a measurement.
{"formula": "CaTiSb(PO4)3", "space_group": "R3c", "property": "electric field gradients and quadrupole couplings", "method": {"name": "r²SCAN", "program": "dft", "known_error": "In our tests on 74 crystals, 83 quadrupole couplings of various elements lay typically 10% from the measured ones, and within 25% four times in five, though small ones can be far off."}, "notes": ["The gradients are for atoms at rest. Vzz is the tensor's principal value of largest size. A coupling is the size of eQVzz/h, for the isotope's tabulated quadrupole moment Q (Stone, IAEA, INDC(NDS)-0833, 2021). A site's number counts its element's sites in the structure's order.", "Spin–orbit coupling is left out, which can move the gradients at and beside Sb. In our tests it moved some heavy elements' by next to nothing, and Bi's in Bi₂Se₃ by over half.", "The remaining notes are on the crystal's structure and ground state.", "The gap in r²SCAN is typically 20 to 30% too narrow, by our tests."], "caution": "The crystal's structure or ground state is in some doubt; see the notes after the results.", "values": {"sites": {"Ca": {"Vzz_1e21_V_per_m2": -1.45, "asymmetry": 0.0, "isotope": "43Ca", "quadrupole_coupling_size_MHz": 1.43, "highest_NQR_line_MHz": 0.307}, "Ti": {"Vzz_1e21_V_per_m2": -0.76, "asymmetry": 0.0, "isotope": "49Ti", "quadrupole_coupling_size_MHz": 4.54, "highest_NQR_line_MHz": 0.973}, "Sb": {"Vzz_1e21_V_per_m2": -40.1, "asymmetry": 0.0, "Vzz_axis": "along c", "isotope": "121Sb", "quadrupole_coupling_size_MHz": 527, "highest_NQR_line_MHz": 158}, "P": {"Vzz_1e21_V_per_m2": -3.02, "asymmetry": 0.74}, "O1": {"Vzz_1e21_V_per_m2": 8.69, "asymmetry": 0.18, "isotope": "17O", "quadrupole_coupling_size_MHz": 5.38, "highest_NQR_line_MHz": 1.6}, "O2": {"Vzz_1e21_V_per_m2": 9.93, "asymmetry": 0.14, "isotope": "17O", "quadrupole_coupling_size_MHz": 6.15, "highest_NQR_line_MHz": 1.84}, "O3": {"Vzz_1e21_V_per_m2": 11.4, "asymmetry": 0.34, "isotope": "17O", "quadrupole_coupling_size_MHz": 7.06, "highest_NQR_line_MHz": 2.07}, "O4": {"Vzz_1e21_V_per_m2": 9.23, "asymmetry": 0.5, "isotope": "17O", "quadrupole_coupling_size_MHz": 5.71, "highest_NQR_line_MHz": 1.64}}}, "structure": {"cell": {"a": 8.822, "c": 21.827}, "sites": [["Ca", "6a", 0, 0, -0.0032], ["Ti", "6a", 0, 0, 0.1477], ["Sb", "6a", 0, 0, 0.3552], ["P", "18b", 0.0366, 0.2895, 0.2546], ["O", "18b", 0.0608, 0.2578, 0.939], ["O", "18b", 0.031, 0.1954, 0.1933], ["O", "18b", 0.1046, 0.2113, 0.3035], ["O", "18b", 0.1837, 0.0316, 0.582]], "relaxed_in": "r²SCAN", "starting_structure": "a calculated one from the Materials Project"}, "ground_state": {"method": "r²SCAN", "program": "dft", "energy_above_hull_meV_per_atom": 65, "magnetic_order": "none"}, "notes_on_the_results": {"notes": ["By Löwdin's projections, Sb's p orbital along the axis of Vzz holds 0.77 electrons, and the two across it 0.46 each on average. These counts move charge from anions to cations, so they compare only between sites with like neighbours, and to about 0.03 electron. In our tests such counts followed large changes of a gradient, but not always those of about 10%.", "The remaining notes are on the crystal's structure and ground state.", "The crystal's relaxation moved far from the starting structure."]}, "run_times": {"this_property": ["r²SCAN single point with electric field gradients (36 atoms, 108 k-points): 12 s on 16 vCPUs (AMD EPYC).", "r²SCAN single point (36 atoms, 108 k-points): 25 s on 16 vCPUs (Intel Xeon).", "Together these used 9.9 vCPU-minutes."]}}